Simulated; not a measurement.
{"formula": "ZrS", "space_group": "P4/nmm", "property": "core-level binding energy in X-ray photoemission", "of": {"line": "S 2p3/2"}, "method": {"name": "HSE06 without the valence electrons' spin–orbit coupling, with a core electron lifted to the Fermi level on one atom in a supercell of 32 atoms, and the valence electrons relaxed (ΔSCF)", "program": "dft", "known_error": "In our tests without moments, this calculation in HSE06 missed 25 measured lines of B to Ti by 0.45 eV on average, mostly on the low side."}, "notes": ["The energies are the calculation's own, with no measured line to set their scale. In the supercell, the DFT code's search for a lower state of the electrons was off. Satellites, vibrations and surfaces are left out."], "values": {"binding_energy_from_the_fermi_level_eV": 162.78, "counted_from": "the Fermi level"}, "structure": {"origin_choice": 2, "cell": {"a": 3.602, "c": 5.552}, "sites": [["Zr", "2c", 0.25, 0.25, 0.1861], ["S", "2c", 0.25, 0.25, 0.7036]], "relaxed_in": "r²SCAN", "starting_structure": "a calculated one from the Materials Project"}, "ground_state": {"method": "r²SCAN", "program": "dft", "energy_above_hull_meV_per_atom": 197, "magnetic_order": "none"}, "notes_on_the_results": {"notes": ["The same calculation in plain r²SCAN gives 164.76 eV. Part of that difference is the core's own, and alike in all of the element's crystals.", "The remaining notes are on the crystal's structure and ground state.", "The crystal lies 197 meV per atom above another structure of this formula, one built by analogy with a form of HfS, in space group P-6m2."]}, "run_times": {"this_property": ["HSE06 single point (4 atoms, 360 k-points): 51 s on 16 vCPUs (Intel Xeon).", "HSE06 ΔSCF core-level binding energy from a ground state and a spin-polarised core-hole run (32 atoms, 45 k-points): 18 min on 16 vCPUs (AMD EPYC).", "r²SCAN single point (4 atoms, 360 k-points): 5 s on 4 vCPUs (Intel Xeon).", "r²SCAN ΔSCF core-level binding energy from a ground state and a spin-polarised core-hole run (32 atoms, 45 k-points): 36 s on 16 vCPUs (AMD EPYC).", "Together these used 5.2 vCPU-hours."]}}